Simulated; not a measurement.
{"formula": "Na3ZnB5O10", "space_group": "P2_1/c", "property": "band gap", "method": {"name": "HSE06, without phonons or spin–orbit coupling, but for the values that name the coupling", "program": "dft"}, "notes": ["HSE06's band edges were sought on its k-mesh, at points where the ground state's bands lie at or near their edges, and where its own levels pointed to a narrower gap. So a place that symmetry doesn't fix is usually taken from those bands, and is only rough.", "Coordinates of k are in the reciprocal axes of the conventional cell."], "structure": {"cell": {"a": 6.505, "b": 18.164, "c": 7.9, "beta": 114.22}, "sites": [["Na", "4e", 0.1291, 0.0694, 0.3428], ["Na", "4e", 0.1674, 0.0803, 0.8918], ["Na", "4e", 0.2948, 0.741, 0.4201], ["Zn", "4e", 0.3566, 0.5959, 0.1978], ["B", "4e", 0.0503, 0.1952, 0.5015], ["B", "4e", 0.2956, 0.2032, 0.1698], ["B", "4e", 0.3171, 0.5768, 0.8414], ["B", "4e", 0.3274, 0.5714, 0.5357], ["B", "4e", 0.4374, 0.1658, 0.7292], ["O", "4e", 0.0863, 0.229, 0.0407], ["O", "4e", 0.126, 0.674, 0.1491], ["O", "4e", 0.1998, 0.1455, 0.6235], ["O", "4e", 0.2436, 0.5455, 0.6626], ["O", "4e", 0.2588, 0.5434, 0.9652], ["O", "4e", 0.2603, 0.5402, 0.3683], ["O", "4e", 0.3301, 0.1304, 0.1953], ["O", "4e", 0.4319, 0.6425, 0.8751], ["O", "4e", 0.4607, 0.2455, 0.7586], ["O", "4e", 0.477, 0.6298, 0.5881]], "relaxed_in": "r²SCAN", "starting_structure": "a calculated one from the Materials Project"}, "values": {"band_gap_eV": 6.26, "gap_type": "indirect", "valence_top_at": "near k = (0.27, 0, −0.41)", "conduction_bottom_at": "Γ", "least_direct_gap_eV": 6.31, "least_direct_gap_at": "Γ", "band_gap_with_spin_orbit_eV": 6.26}, "ground_state": {"method": "r²SCAN", "program": "dft", "energy_above_hull_meV_per_atom": 0, "band_gap_eV": 4.98, "magnetic_order": "none"}, "notes_on_the_results": {"notes": ["Spin–orbit coupling doesn't change the gap in r²SCAN on this structure, and so is taken not to change HSE06's."], "on_the_method": {"known_error": "In our tests on 19 crystals other than halides to which it gave over 6 eV, HSE06 missed the measured gap, mostly an edge of absorption, by 0.65 eV on average, and was usually too narrow."}}, "run_times": {"this_property": ["HSE06 single point with band energies (76 atoms, 9 k-points, bands at 8 k-points): 43 s on 32 vCPUs (AMD EPYC).", "r²SCAN+SOC single point with band energies (76 atoms, 12 k-points, with a search for the band edges over many further k-points): 63 s on 16 vCPUs (AMD EPYC).", "Together these used 40 vCPU-minutes.", "Of these, the runs added for a study of the band edges with spin–orbit coupling (methods run: r²SCAN+SOC) used 17 vCPU-minutes.", "A calculation may also rest on runs that weren't added for it."]}}